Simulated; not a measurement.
{"material": "amorphous Si₆₅B₃₅ oxide", "nominal_atomic_percent": {"B": 12.39, "O": 64.6, "Si": 23.01}, "how_its_cells_were_made": "The learned potential PET-MAD-S 1.6 cooled 6 melts of about 98 atoms (starting temperature 4400 to 4500 K) at 120 K/ps, with its pressure corrected to DFT's, to 45% of their starting temperature, and then to 300 K in a few ps. VASP, in r²SCAN+rVV10 without spin, then relaxed each glass's atoms and volume at 0 K. Springs kept the hot anions from pairing. So fast a quench leaves more disorder than a real glass has, and the composition may really crystallise or unmix.", "cell": "Number 3 of 6. One cell's values scatter about the glass's.", "atoms_in_the_cell": {"B": 12, "O": 62, "Si": 22}, "structure": {"method": "A learned potential's quench, last relaxed in r²SCAN+rVV10 by our DFT code.", "cubic_cell_side_angstrom": 11.008, "positions_angstrom": {"B": [[9.22, 9.02, 6.57], [6.23, 9.64, 1.14], [9.11, 1.54, 3.0], [7.97, 7.4, 8.0], [8.56, 9.23, 0.44], [0.06, 8.56, 4.78], [6.42, 7.26, 4.71], [1.52, 2.09, 7.37], [3.23, 6.84, 2.43], [10.13, 1.76, 0.79], [10.48, 0.84, 4.99], [5.35, 8.12, 2.8]], "O": [[0.73, 0.66, 4.49], [10.15, 1.8, 2.16], [10.95, 10.42, 9.39], [5.0, 10.49, 9.24], [9.05, 7.83, 7.25], [7.71, 1.73, 6.58], [3.29, 8.73, 10.33], [8.42, 10.11, 6.82], [7.84, 1.89, 2.66], [2.2, 6.42, 3.21], [3.33, 0.53, 1.94], [8.02, 6.22, 8.69], [2.34, 5.44, 5.69], [5.09, 6.1, 7.86], [2.25, 1.27, 6.55], [9.36, 0.97, 4.22], [6.45, 8.06, 3.6], [9.41, 0.79, 0.18], [1.78, 0.43, 10.85], [2.28, 2.73, 1.09], [8.83, 3.9, 7.71], [8.93, 5.03, 2.94], [5.59, 7.61, 5.74], [6.51, 4.12, 3.28], [4.16, 1.5, 10.67], [3.47, 0.07, 4.48], [10.28, 0.93, 6.35], [8.96, 0.87, 8.63], [3.09, 6.84, 1.07], [10.56, 6.79, 1.89], [1.18, 1.66, 8.61], [9.74, 9.12, 1.09], [6.8, 8.09, 7.99], [8.53, 9.67, 10.14], [1.06, 7.75, 5.26], [0.35, 4.35, 1.97], [4.38, 7.2, 3.05], [8.27, 3.85, 5.2], [5.2, 9.08, 1.84], [8.02, 4.01, 10.16], [7.4, 8.93, 1.08], [6.54, 1.71, 9.76], [1.31, 8.72, 1.21], [6.1, 10.87, 0.57], [1.52, 4.6, 10.56], [10.18, 9.15, 5.62], [1.16, 7.15, 10.19], [0.06, 5.58, 4.27], [10.93, 8.86, 3.45], [6.26, 3.88, 6.99], [3.65, 4.01, 7.53], [2.78, 2.28, 3.99], [10.29, 5.31, 9.48], [7.25, 6.18, 4.79], [1.6, 5.65, 8.15], [4.19, 8.52, 7.78], [5.47, 4.08, 9.51], [2.43, 10.33, 8.5], [1.22, 3.36, 6.96], [10.86, 2.64, 0.06], [5.31, 1.8, 3.08], [6.25, 3.12, 0.91]], "Si": [[2.23, 1.06, 4.97], [3.73, 9.5, 8.97], [5.41, 7.57, 7.34], [8.82, 4.85, 9.02], [2.88, 1.31, 0.62], [7.75, 4.84, 4.04], [1.0, 3.61, 0.7], [2.22, 4.62, 7.08], [0.86, 5.68, 9.57], [5.13, 4.5, 7.98], [1.35, 0.2, 9.31], [10.48, 5.43, 2.76], [2.22, 7.87, 0.17], [6.58, 3.24, 10.34], [6.48, 2.72, 2.46], [5.47, 0.61, 10.3], [3.85, 1.19, 3.31], [8.82, 0.66, 7.05], [9.48, 10.95, 9.82], [1.47, 6.3, 4.65], [7.75, 3.35, 6.64], [10.9, 8.37, 1.92]]}}, "density": {"method": "The volume that VASP's r²SCAN+rVV10 gave after the learned potential's quench.", "known_error": "It was 4% from the measured density (root mean square) in 45 oxide glasses and dense films.", "g_per_cm3": 2.17}, "thermal_conductivity": {"method": "Calculated by the harmonic theory of Allen and Feldman, in r²SCAN+rVV10 without spin, by our plane-wave PAW DFT code. That relaxed the cell's atoms again at its volume, to 0.003 eV/Å, and found its force constants by perturbation theory, at 500 eV and Γ. They were interpolated to 4×4×4 wavevectors, with the long-ranged forces of the Born charges. A mode's diffusivity sums its couplings to the others by the heat flux, and we gave that sum's delta function a Gaussian's standard deviation of 1.7 meV, which is four spacings of the lower half of the modes. The modes have Bose–Einstein statistics, and the structure is frozen at every temperature. Anharmonicity, the long free paths of sound waves, any electrons' heat and a film's interfaces are left out.", "known_error": "It usually reads low, and it failed its check on films. For about 55 bulk oxide glasses at room temperature, it gave a median 0.8 of the measured value, and 0.65 to 1.1 for eight in ten. About a quarter of those were measured as diffusivities, which we multiplied by our own heat capacities. For 19 oxide and nitride films the median was 0.8 too, but that range was 0.5 to 1.6, and it predicted the changes between one laboratory's films no better than assuming none. In–Zn and In–Ga–Zn oxides read 0.45 to 0.75, and no oxide of Hf or Zr could be checked. Other temperatures are nearly unchecked, and the cold values can be much lower still, as Si₃N₄'s was at 100 K.", "at_300_k_w_per_m_k": 0.903, "along_x_y_and_z_at_300_k_w_per_m_k": [0.961, 0.763, 0.985], "by_temperature_w_per_m_k": {"100 K": 0.438, "150 K": 0.611, "200 K": 0.738, "250 K": 0.831, "300 K": 0.903, "400 K": 1.0, "500 K": 1.07, "600 K": 1.12}}, "dielectric_response": {"method": "Perturbation theory in r²SCAN+rVV10 by our DFT code, on a shifted 2×2×2 mesh, with the ions' part from the harmonic modes at Γ. One soft mode can dominate that part in a cell.", "known_error": "These weren't themselves checked against measurements. In 356 oxide cells both constants were a median 2% above those of a method in VASP, whose static constant erred by about 25% against measured oxides. That one was 1.6 to 1.8 times too high for five of nine films with much La or Zr, and only 0.4 to 0.6 of the four highest measured constants, those of Nb₂O₅, SrTa₂O₆, LaLuO₃ and a bismuth borate.", "electronic_dielectric_constant": 2.18, "static_dielectric_constant": 3.73, "mean_born_charges_e": {"B": 2.28, "O": -1.59, "Si": 3.25}}, "run_times": ["r²SCAN+rVV10 relaxation, perturbation theory with a field and Allen–Feldman sums in our DFT code (96 atoms): 337 s on 16 vCPUs (AMD EPYC)."]}